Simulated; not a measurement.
{"formula": "Mo2Ir5Pd", "space_group": "Amm2", "property": "Mössbauer parameters", "of": {"nucleus": "193Ir"}, "method": {"name": "r²SCAN", "program": "dft", "known_error": "These runs use's own PAW data, which differ from the ground state's."}, "notes": ["Spin–orbit coupling is left out, which can move the gradients at and beside Ir. In our tests it moved some heavy elements' by next to nothing, and Bi's in Bi₂Se₃ by over half."], "structure": {"cell": {"a": 4.392, "b": 5.521, "c": 9.535}, "sites": [["Mo", "2a", 0, 0, 0], ["Mo", "2b", 0.5, 0, 0.3294], ["Ir", "2a", 0, 0, 0.5006], ["Ir", "4d", 0, 0.2491, 0.2498], ["Ir", "4e", 0.5, 0.2467, 0.5802], ["Pd", "2b", 0.5, 0, 0.833]], "relaxed_in": "r²SCAN", "starting_structure": "a calculated one from the Open Quantum Materials Database"}, "values": {"sites": {"Ir1": {"isomer_shift_mm_per_s": 0.63, "quadrupole_splitting_mm_per_s": -0.54, "Vzz_1e21_V_per_m2": -3.52, "asymmetry": 0.06, "Vzz_axis": "along a"}, "Ir2": {"isomer_shift_mm_per_s": 0.51, "quadrupole_splitting_mm_per_s": -0.39, "Vzz_1e21_V_per_m2": -2.35, "asymmetry": 0.63, "Vzz_axis": "towards a neighbouring Ir"}, "Ir3": {"isomer_shift_mm_per_s": 0.52, "quadrupole_splitting_mm_per_s": 0.89, "Vzz_1e21_V_per_m2": 5.41, "asymmetry": 0.63, "Vzz_axis": "at 82° to its shortest bond (to Ir)"}}, "mean_isomer_shift_mm_per_s": 0.54}, "ground_state": {"method": "r²SCAN", "program": "dft", "energy_above_hull_meV_per_atom": 70, "magnetic_order": "none"}, "notes_on_the_results": {"notes": ["The parameters are for atoms at rest. Velocities are for the γ ray of 73 keV. The splitting has the sign of eQVzz, for the ground level's tabulated quadrupole moment Q of +751 mb (Stone, IAEA, INDC(NDS)-0833, 2021). A site's number counts its element's sites in the structure's order.", "By Löwdin's projections in the DFT code, Ir1's d orbitals hold 7.83 electrons, and dxy + dx²−y² − (dxz + dyz)/2 − dz² is +0.04, with z along the axis of Vzz; Ir2's d orbitals hold 7.88 electrons, and dxy + dx²−y² − (dxz + dyz)/2 − dz² is 0.00, with z along the axis of Vzz; Ir3's d orbitals hold 7.87 electrons, and dxy + dx²−y² − (dxz + dyz)/2 − dz² is −0.09, with z along the axis of Vzz. These counts move charge from anions to cations, so they compare only between sites with like neighbours, and to about 0.03 electron. A positive imbalance makes Vzz more positive, but uneven p orbitals, which aren't counted, often outweigh it.", "The isomer shift is against Ir metal, from the density at the nucleus by a straight line that is fitted to the measured shifts of 7 sites. So few sites make the known error itself unsure, and five of them are complex ions, which we calculated in salts of our own choice."]}, "run_times": {"this_property": ["r²SCAN single point with electric field gradients (8 atoms, 3,744 k-points): 3.2 min on 4 vCPUs (Intel Xeon).", "r²SCAN single point with electric field gradients on a coarser k-mesh as a check (8 atoms, 1,728 k-points): 3.3 min on 4 vCPUs (Intel Xeon).", "r²SCAN single point (8 atoms, 756 k-points): 53 s on 4 vCPUs (AMD EPYC).", "Together these used 30 vCPU-minutes."]}}